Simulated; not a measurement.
{"formula": "Y2Sc3Rh2", "space_group": "C2/m", "property": "magnetic moments under pressure", "method": {"name": "r²SCAN, from cells of slightly less and more volume with the shape and atoms relaxed, at 0 K", "program": "dft", "known_error": "In our tests of r²SCAN on three strongly magnetic metals, the net moment's fall with pressure was within 12% of the measured one in two of them, but three times too small in YFe₂, and in 29 crystals whose d ln m/d ln V was 1 or more, another meta-GGA found no magnetic order in half, and typically differed by a factor of two in the rest."}, "caution": "The crystal's structure or ground state is in some doubt; see the notes after the results.", "values": {"log_moment_slope_with_log_volume": 1.67, "hydrostatic_bulk_modulus_GPa": 68.8}, "structure": {"cell": {"a": 11.548, "b": 3.687, "c": 8.504, "beta": 117.33}, "sites": [["Y", "4i", 0.343, 0, 0.2025], ["Sc", "2a", 0, 0, 0], ["Sc", "4i", 0.1226, 0, 0.4334], ["Rh", "4i", 0.3364, 0, 0.7633]], "relaxed_in": "r²SCAN", "starting_structure": "a calculated one from the Alexandria database"}, "ground_state": {"method": "r²SCAN", "program": "dft", "energy_above_hull_meV_per_atom": 27, "magnetic_order": "ferromagnetic", "kind_of_order_is_decided_in_this_method": false}, "notes_on_the_results": {"notes": ["With 2% less and more volume (steps of 0.02 in ln V), and the shape and atoms relaxed, in the same magnetic order, the pressure changes by +1.43 and −1.32 GPa, which is a bulk modulus of 68.8 GPa. Each 1% of volume changes a by 0.37%, b by 0.25% and c by 0.39%, and the angles too.", "The integral of the spin density's size, which is 0.19 μB per atom, changes by −3.62% when squeezed and by +3.05% when stretched, so d ln m/d ln V is 1.67. The net moment changes by −0.007 and +0.001 μB per formula unit.", "The remaining notes are on the crystal's structure and ground state.", "The magnetic order is undecided, since a rougher run with opposed spins, which are slight within the atomic spheres, ended near or below parallel spins and wasn't followed up. DFT often gives a metal weak moments that the real one lacks, so this one's may not be real."]}, "run_times": {"this_property": ["r²SCAN relaxation in a fixed cell, 7 runs (7 atoms, 640 k-points, spin-polarised): from 24 s (1 step) to 78 s (4 steps) on 16 vCPUs (AMD EPYC), summing to 6.7 min."]}}